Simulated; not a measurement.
{"formula": "Sc3SnC", "space_group": "Pm-3m", "property": "plasma frequency and Fermi velocity", "method": {"name": "r²SCAN", "program": "The DFT code and BoltzTraP2 26.3.1", "known_error": "In our tests on 28 metals, its plasma frequencies missed the measured ones by 13% in the median and were mostly too high, most of all in the magnets Fe and FeSn, at 1.7 and 2.6 times the measured."}, "notes": ["BoltzTraP2 interpolated the bands from 110 irreducible k-points. The sums over the Fermi surface are at 300 K, without spin–orbit coupling. The plasma frequency is Drude's, unscreened. All electrons are taken to have one mean free path λ, which isn't calculated. Correlations that make electrons heavier are left out."], "structure": {"cell": {"a": 4.523}, "sites": [["Sc", "3c", 0, 0.5, 0.5], ["Sn", "1a", 0, 0, 0], ["C", "1b", 0.5, 0.5, 0.5]], "relaxed_in": "r²SCAN", "starting_structure": "a calculated one from the Materials Project"}, "values": {"plasma_frequency_eV": 2.99, "rms_fermi_velocity_1e5_m_per_s": 3.52, "resistivity_times_mean_free_path_1e-16_ohm_m2": 19.8}, "ground_state": {"method": "r²SCAN", "program": "dft", "energy_above_hull_meV_per_atom": 0, "magnetic_order": "none"}, "run_times": {"this_property": ["r²SCAN single point with band energies, 3 runs (5 atoms, 500 k-points): from 6 s (bands at 44 k-points) to 15 s (bands at 320 k-points) on 4 vCPUs (Intel Xeon), summing to 30 s.", "BoltzTraP2, band interpolation and Boltzmann transport, 2 runs (5 atoms, 3 bands): 2 s (44 irreducible k-points) and 2 s (110 irreducible k-points) on 4 vCPUs (Intel Xeon).", "Together these used 2.3 vCPU-minutes."]}}